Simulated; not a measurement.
{"material": "P6₃mc MoN(11-20) on P6/mmm HfB₂(11-20)", "family": "joints between two conductors", "design": {"substrate": "HfB2", "film": "MoN", "fit": 1}, "method": "One abrupt interface between two stoichiometric slabs in vacuum, at 0 K, with the film strained to the substrate. Indices are on the axes of each space group's standard setting. Each crystal was relaxed beforehand in r²SCAN+rVV10 in VASP. The learned potential PET-MAD ranked its faces and endings, and with D3 chose the arrangement, and but for magnetic metals and some other magnets set the film's thinning and inner displacements and each slab's far face, which DFT holds as they are. r²SCAN+rVV10 in our DFT code (PAW, 480 eV, dipole correction) relaxed up to 6 Å on each side of the interface, and the same atoms of each slab alone, for up to three pairs of endings. The values are those of the pair with the highest work of separation less the cost of its two cuts, which is the potential's less what the bare slabs gain in DFT.", "check_against_measurements": {"summary": "The works were compared with published values for 30 pairs. The 6 pairs of solid elements, whose values rest on estimated surface energies, were 0.27 J/m² off (root mean square), but the 24 of a metal on a carbide, nitride or boride, mostly measured as liquid drops and then raised by 28% (the median by which the solid metals' calculated surface energies exceed their liquids' measured surface tensions), were 1.3 J/m² too high on average, and their differences hardly beat predicting none (1.15 against 1.26 J/m²). The work functions of 41 faces, nearly all of elements, were 0.31 eV off, and 0.11 eV too low on average. Works between other compounds, and the distance, are unchecked. About a fifth of the library was added after this comparison: most of its magnets, ordered alloys and semimetals, every crystal of over 24 atoms, and those with Pr, Nd or a noble gas.", "properties": {"work of separation": {"bar": "missed, with an error in a change of 1.18 J/m², against a bar of 0.45 and 1.44 for predicting no change", "least_change_taken_as_resolved": "1.45 J/m²"}, "contact potential": {"bar": "missed, with an error in a change of 0.41 eV, against a bar of 0.30 and 0.82 for predicting no change", "least_change_taken_as_resolved": "0.45 eV"}}}, "warnings": ["Nothing tests how far the two crystals would react in time, or whether this interface could be grown. Other faces, endings or oxygen contents can give very different values."], "caution": "Some of these results are doubtful; see the notes after them.", "substrate": {"formula": "HfB2", "space_group": "P6/mmm", "lattice_lengths_A": [3.133, 3.133, 3.475], "face": "(11-20)", "cells_in_the_ending": 1, "outer_planes_before_relaxing": "HfB₂, HfB₂ at 1.6 Å", "on_the_relaxed_bare_face": "each element's outermost atom lies at a depth of 0.0 Å for Hf and 0.1 Å for B", "bare_work_function_eV": 4.49}, "film": {"formula": "MoN", "space_group": "P6_3mc", "lattice_lengths_A": [5.733, 5.733, 5.637], "face": "(11-20)", "cells_in_the_ending": 1, "outer_planes_before_relaxing": "Mo₄N₄, Mo₄N₄ at 1.4 Å, Mo₄N₄ at 2.9 Å", "on_the_relaxed_bare_face": "each element's outermost atom lies at a depth of 0.0 Å for N and 0.1 Å for Mo", "note": "The lattice lengths are the unstrained crystal's, and the bare levels the strained film's.", "bare_work_function_eV": 4.22}, "fit": "1 cell of MoN(11-20) on 3 of HfB₂(11-20), with [0001] along [1-100], in 56.6 Å² and 152 atoms; the film is strained by +5.0% and −3.7% in the plane and −0.3% along its normal", "values": {"work_of_separation_J_per_m2": 3.78, "shortest_distance_across_A": 1.51, "contact_potential_eV": -0.27}, "standard_errors": {"contact_potential_eV": 0.01}, "definitions": {"work_of_separation_J_per_m2": "The energy to part the interface into two relaxed slabs, with the film still strained.", "shortest_distance_across_A": "The shortest distance between an atom of the substrate and one of the film.", "contact_potential_eV": "The film's work function less the substrate's, on the bare faces that join.", "standard_errors": "Rough allowances for tied endings, a field in a slab, charge in r²SCAN's bands or a semimetal's gap on the k-mesh. They aren't statistical, and leave out the method's own error."}, "search": ["the learned potential PET-MAD, with D3's dispersion, relaxed 30 placings of 3 pairs of endings, and has a work of separation of 3.91 J/m² for this one", "HfB₂ ends, before relaxing and in one cell of its face, in HfB₂, HfB₂ at 1.6 Å", "MoN ends, before relaxing and in one cell of its face, in Mo₄N₄, Mo₄N₄ at 1.4 Å, Mo₄N₄ at 2.9 Å"], "other_endings": ["in the same DFT with MoN ending in Mo₄N₄, Mo₄N₄ at 1.5 Å, Mo₄N₄ at 3.0 Å, which ranks 0.03 J/m² behind: contact potential −0.29 eV and work of separation 3.78 J/m², with a bare work function of 4.20 eV for MoN and N–B nearest across (its joined cell's furthest atom, of N, moved 1.21 Å; less sure, for a rearranged joined cell and a slab that may have changed form)", "in the same DFT with MoN ending in Mo₂N₂, Mo₄N₄ at 1.5 Å, Mo₄N₄ at 3.0 Å (the cut goes through a plane of Mo₄N₄, and leaves it partly filled, with Mo₂N₂), which ranks 0.90 J/m² behind: contact potential −0.03 eV and work of separation 2.99 J/m², with a bare work function of 4.45 eV for MoN and Mo–B nearest across (its joined cell's furthest atom, of Mo, moved 1.16 Å; less sure, for the start of a reaction or of mixing and a slab that may have changed form)", "another pair of endings ties with the first, in this ranking or in the potential's alone, so its values could have come first"], "bonding": "shortest distance across 1.51 Å (N–B, the film's atom first); contacts within 1.17 times their covalent radii and 0.7 Å of both atoms' shortest: N–B 1.8 per nm² at 1.51 Å, Mo–B 10.6 per nm² at 2.11–2.64 Å, N–Hf 3.5 per nm² at 2.13–2.19 Å, Mo–Hf 5.3 per nm² at 2.63–2.90 Å", "structure": {"cell_A": [[0.0, 5.426, 0.0], [-10.426, 0.0, 0.0], [0.0, 0.0, 40.32]], "symbols": "Hf B B Hf B B Hf B B Hf B B Hf B B Hf B B Hf B B Hf B B Hf B B Hf B B Hf B B Hf B B Hf B B Hf B B Hf B B Hf B B Hf B B Hf B B Hf B B Hf B B Hf B B Hf B B Hf B B Hf B B Mo Mo N N N N Mo Mo Mo Mo Mo Mo N N N N Mo Mo N N N N Mo Mo Mo Mo Mo Mo N N N N Mo Mo N N N N Mo Mo Mo Mo Mo Mo N N N N Mo Mo N N N N Mo Mo Mo Mo Mo Mo N N N N Mo Mo N N N N Mo Mo Mo Mo Mo Mo N N N N", "substrate_atoms": 72, "positions_from_the_learned_potential_A": [[-6.95, 2.71, 7.27], [-5.21, 0.87, 7.35], [-5.21, 4.55, 7.35], [-6.95, 5.43, 8.85], [-5.21, 3.62, 8.86], [-5.21, 1.81, 8.86], [-6.95, 2.71, 10.42], [-5.21, 0.91, 10.44], [-5.21, 4.52, 10.44], [-6.95, 0.0, 11.99], [-5.21, 3.62, 11.99], [-5.21, 1.81, 11.99], [-6.96, 2.71, 13.53], [-5.2, 0.9, 13.54], [-5.2, 4.52, 13.53], [-6.96, 5.42, 15.06], [-5.19, 3.62, 15.07], [-5.2, 1.81, 15.08], [-6.95, 2.7, 16.57], [-5.21, 0.91, 16.62], [-5.2, 4.52, 16.63], [-6.9, 5.42, 18.07], [-5.27, 3.59, 18.1], [-5.28, 1.88, 18.18], [-3.47, 2.71, 7.27], [-1.74, 0.87, 7.35], [-1.74, 4.55, 7.35], [-3.47, 5.43, 8.85], [-1.74, 3.62, 8.86], [-1.74, 1.81, 8.86], [-3.48, 2.71, 10.42], [-1.74, 0.91, 10.44], [-1.74, 4.52, 10.44], [-3.48, 0.0, 11.99], [-1.74, 3.62, 11.99], [-1.74, 1.81, 11.99], [-3.46, 2.71, 13.55], [-1.73, 0.9, 13.57], [-1.73, 4.52, 13.57], [-3.46, 0.0, 15.11], [-1.73, 3.62, 15.14], [-1.73, 1.81, 15.15], [-3.49, 2.72, 16.69], [-1.74, 0.91, 16.75], [-1.73, 4.54, 16.72], [-3.56, 5.4, 18.32], [-1.73, 3.63, 18.16], [-1.85, 1.83, 18.3], [-10.43, 2.71, 7.27], [-8.69, 0.87, 7.35], [-8.69, 4.55, 7.35], [-10.42, 5.43, 8.85], [-8.69, 3.62, 8.86], [-8.69, 1.81, 8.86], [-0.0, 2.71, 10.42], [-8.69, 0.91, 10.44], [-8.69, 4.52, 10.44], [0.0, 0.0, 11.99], [-8.69, 3.62, 11.99], [-8.69, 1.81, 11.99], [-0.01, 2.71, 13.56], [-8.71, 0.9, 13.55], [-8.71, 4.52, 13.55], [-0.0, 0.0, 15.15], [-8.72, 3.62, 15.1], [-8.71, 1.8, 15.11], [-10.4, 2.71, 16.75], [-8.68, 0.9, 16.7], [-8.71, 4.52, 16.7], [-10.33, 0.03, 18.53], [-8.55, 3.55, 18.14], [-8.57, 1.86, 18.23], [-9.82, 1.02, 32.91], [-4.92, 3.74, 32.9], [-3.19, 2.45, 33.04], [-1.12, 5.16, 33.04], [-8.4, 2.45, 33.05], [-6.34, 5.16, 33.05], [-4.61, 1.02, 32.89], [-10.13, 3.74, 32.89], [-7.5, 1.02, 31.79], [-7.25, 3.73, 31.78], [-2.03, 3.73, 31.77], [-2.28, 1.02, 31.77], [-3.83, 4.93, 31.67], [-0.48, 2.22, 31.67], [-9.04, 4.94, 31.67], [-5.7, 2.23, 31.67], [-4.59, 0.96, 30.27], [-10.15, 3.67, 30.27], [-8.26, 2.45, 30.28], [-6.48, 5.17, 30.28], [-3.05, 2.45, 30.28], [-1.27, 5.17, 30.27], [-9.8, 0.96, 30.24], [-4.94, 3.67, 30.24], [-2.33, 1.01, 28.85], [-1.99, 3.72, 28.85], [-7.2, 3.72, 28.85], [-7.54, 1.0, 28.84], [-9.08, 4.91, 28.84], [-5.66, 2.2, 28.83], [-3.87, 4.95, 28.84], [-0.45, 2.23, 28.84], [-9.8, 0.95, 27.46], [-4.93, 3.66, 27.44], [-3.07, 2.47, 27.41], [-1.26, 5.17, 27.41], [-8.28, 2.47, 27.4], [-6.47, 5.17, 27.39], [-4.59, 0.95, 27.35], [-10.15, 3.66, 27.37], [-7.56, 1.02, 25.98], [-7.21, 3.72, 25.98], [-1.97, 3.71, 25.97], [-2.32, 1.01, 25.97], [-3.84, 4.9, 25.97], [-0.44, 2.19, 25.98], [-9.08, 4.96, 25.98], [-5.68, 2.23, 25.98], [-4.61, 0.95, 24.6], [-10.12, 3.67, 24.6], [-8.26, 2.51, 24.54], [-6.48, 5.16, 24.51], [-3.1, 2.46, 24.59], [-1.22, 5.16, 24.6], [-9.82, 0.95, 24.55], [-4.95, 3.65, 24.47], [-2.31, 0.99, 23.24], [-1.99, 3.69, 23.23], [-7.2, 3.72, 23.0], [-7.57, 1.02, 23.17], [-9.06, 4.89, 23.17], [-5.66, 2.17, 23.05], [-3.87, 5.01, 23.12], [-0.47, 2.23, 23.24], [-9.87, 0.97, 21.83], [-4.79, 3.69, 21.81], [-3.06, 2.39, 21.75], [-1.27, 5.09, 21.81], [-8.25, 2.33, 21.59], [-6.48, 4.36, 21.03], [-4.64, 0.96, 21.38], [-10.15, 3.63, 21.68], [-7.58, 0.51, 20.54], [-6.85, 2.9, 19.6], [-1.93, 3.63, 20.27], [-2.15, 0.98, 20.49], [-3.64, 4.84, 20.4], [-0.45, 2.18, 20.51], [-9.35, 5.02, 20.41], [-5.57, 1.13, 19.48]], "relaxed_positions_A": [[-6.95, 2.71, 7.27], [-5.21, 0.87, 7.35], [-5.21, 4.55, 7.35], [-6.95, 5.43, 8.85], [-5.21, 3.62, 8.86], [-5.21, 1.81, 8.86], [-6.95, 2.71, 10.42], [-5.21, 0.91, 10.44], [-5.21, 4.52, 10.44], [-6.95, 0.0, 11.99], [-5.21, 3.62, 11.99], [-5.21, 1.81, 11.99], [-6.95, 2.71, 13.54], [-5.2, 0.9, 13.55], [-5.2, 4.52, 13.54], [-6.96, 5.42, 15.07], [-5.19, 3.62, 15.09], [-5.2, 1.81, 15.11], [-6.95, 2.7, 16.61], [-5.2, 0.91, 16.66], [-5.21, 4.53, 16.66], [-6.88, 5.44, 18.11], [-5.29, 3.62, 18.15], [-5.26, 1.91, 18.27], [-3.47, 2.71, 7.27], [-1.74, 0.87, 7.35], [-1.74, 4.55, 7.35], [-3.47, 5.43, 8.85], [-1.74, 3.62, 8.86], [-1.74, 1.81, 8.86], [-3.48, 2.71, 10.42], [-1.74, 0.91, 10.44], [-1.74, 4.52, 10.44], [-3.48, 0.0, 11.99], [-1.74, 3.62, 11.99], [-1.74, 1.81, 11.99], [-3.47, 2.71, 13.55], [-1.73, 0.91, 13.58], [-1.73, 4.52, 13.57], [-3.47, 0.0, 15.12], [-1.73, 3.62, 15.15], [-1.73, 1.81, 15.17], [-3.5, 2.72, 16.73], [-1.75, 0.9, 16.77], [-1.74, 4.55, 16.72], [-3.57, 5.4, 18.34], [-1.7, 3.63, 18.17], [-1.83, 1.82, 18.32], [-10.43, 2.71, 7.27], [-8.69, 0.87, 7.35], [-8.69, 4.55, 7.35], [-10.42, 5.43, 8.85], [-8.69, 3.62, 8.86], [-8.69, 1.81, 8.86], [-0.0, 2.71, 10.42], [-8.69, 0.91, 10.44], [-8.69, 4.52, 10.44], [0.0, 0.0, 11.99], [-8.69, 3.62, 11.99], [-8.69, 1.81, 11.99], [-0.0, 2.71, 13.57], [-8.7, 0.9, 13.56], [-8.71, 4.52, 13.56], [0.0, 0.0, 15.16], [-8.71, 3.62, 15.12], [-8.7, 1.81, 15.13], [-10.39, 2.7, 16.78], [-8.68, 0.89, 16.72], [-8.7, 4.53, 16.71], [-10.32, 0.0, 18.5], [-8.55, 3.56, 18.18], [-8.56, 1.86, 18.25], [-9.81, 0.94, 32.96], [-4.91, 3.65, 32.95], [-3.18, 2.37, 33.09], [-1.11, 5.08, 33.09], [-8.39, 2.37, 33.1], [-6.33, 5.08, 33.1], [-4.6, 0.94, 32.94], [-10.12, 3.65, 32.94], [-7.49, 0.94, 31.84], [-7.24, 3.65, 31.83], [-2.02, 3.65, 31.83], [-2.27, 0.94, 31.82], [-3.82, 4.85, 31.73], [-0.48, 2.14, 31.73], [-9.03, 4.86, 31.73], [-5.69, 2.15, 31.73], [-4.59, 0.88, 30.32], [-10.14, 3.59, 30.32], [-8.25, 2.37, 30.33], [-6.47, 5.09, 30.33], [-3.04, 2.37, 30.33], [-1.26, 5.08, 30.33], [-9.79, 0.87, 30.29], [-4.93, 3.59, 30.3], [-2.32, 0.93, 28.91], [-1.98, 3.64, 28.91], [-7.19, 3.63, 28.9], [-7.53, 0.92, 28.89], [-9.07, 4.83, 28.9], [-5.65, 2.12, 28.89], [-3.86, 4.86, 28.89], [-0.44, 2.15, 28.89], [-9.79, 0.87, 27.51], [-4.92, 3.58, 27.49], [-3.06, 2.38, 27.46], [-1.25, 5.09, 27.47], [-8.27, 2.39, 27.45], [-6.46, 5.09, 27.45], [-4.58, 0.87, 27.41], [-10.14, 3.58, 27.42], [-7.55, 0.93, 26.03], [-7.2, 3.64, 26.03], [-1.96, 3.63, 26.03], [-2.31, 0.92, 26.02], [-3.83, 4.81, 26.03], [-0.43, 2.1, 26.03], [-9.08, 4.88, 26.03], [-5.67, 2.15, 26.03], [-4.58, 0.87, 24.68], [-10.13, 3.6, 24.7], [-8.26, 2.37, 24.59], [-6.46, 5.08, 24.58], [-3.07, 2.36, 24.62], [-1.23, 5.09, 24.63], [-9.81, 0.88, 24.57], [-4.94, 3.58, 24.55], [-2.31, 0.89, 23.24], [-2.0, 3.6, 23.24], [-7.17, 3.6, 23.16], [-7.54, 0.93, 23.21], [-9.07, 4.81, 23.2], [-5.62, 2.08, 23.11], [-3.87, 4.96, 23.14], [-0.45, 2.21, 23.27], [-9.84, 0.93, 21.89], [-4.81, 3.56, 21.87], [-3.02, 2.33, 21.78], [-1.25, 5.02, 21.83], [-8.19, 2.34, 21.64], [-6.39, 4.7, 21.43], [-4.55, 0.87, 21.46], [-10.11, 3.6, 21.66], [-7.62, 0.54, 20.58], [-6.91, 2.96, 19.62], [-1.9, 3.6, 20.27], [-2.13, 0.94, 20.51], [-3.63, 4.77, 20.38], [-0.46, 2.16, 20.6], [-9.34, 5.03, 20.42], [-5.56, 1.18, 19.56]], "largest_force_eV_per_A": 0.055}, "notes_on_the_results": {"warnings": ["The joined cell has rearranged, moving an atom of N in MoN by 1.2 Å, and another search could end elsewhere.", "In the joined cell, through much of the slab of MoN, some distances between neighbours have changed by about 0.3 Å beyond any strain, so it may no longer have the structure that is named."]}, "run_times": ["structure search with the learned potential PET-MAD and D3 (152 atoms): 391 s on 16 vCPUs (AMD EPYC).", "r²SCAN+rVV10 relaxation of a slab in our DFT code, 7 runs (72 to 152 atoms): 68 to 2,153 s each on 16 vCPUs (AMD EPYC, Intel Xeon).", "r²SCAN+rVV10 single point of a slab in our DFT code, 7 runs (72 to 152 atoms): 61 to 485 s each on 16 vCPUs (AMD EPYC, Intel Xeon)."]}